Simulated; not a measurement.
{"formula": "Ba4PaRu3O12", "space_group": "Cm", "property": "band gap", "method": {"name": "HSE06, without phonons or spin–orbit coupling", "program": "dft", "known_error": "In our one test on a magnet of a 4d or 5d metal HSE06's gap was about 2 eV wider than the measured one, and in 44 magnetic insulators of 3d metals it missed by 0.7 eV on average."}, "notes": ["Whether the gap is direct is judged in the zone of the magnetic cell, which is twice as large as the crystal's primitive cell and folds its bands.", "Spin–orbit coupling, which is left out, may narrow this gap, as it does those of UO₃'s forms by 0.4 to 1.0 eV (Wei et al., 2025).", "Without it, HSE06's gaps for four of those are 0.3 to 1.3 eV wider than the measured ones.", "An atomic sphere holds only a third to three quarters of a 4d or 5d ion's spin.", "The remaining notes are on the crystal's structure and ground state.", "The crystal's structure is within 0.1 Å of space group C2/m.", "Few compounds of Pa have been made, so a missing competing phase is likelier than usual.", "The magnetic orders were compared without spin–orbit coupling, which is strong on Ru, and can change which is lowest.", "r²SCAN can choose the wrong magnetic order, or give one to a crystal that really has none."], "caution": "Some of these results are doubtful; see the notes after them.", "values": {"band_gap_eV": 1.66, "gap_type": "indirect, but nearly direct", "least_direct_gap_eV": 1.68, "band_gap_with_spin_orbit_eV": null, "sizes_of_the_largest_moments_within_atomic_spheres_μB": {"Ru": 0.97}}, "structure": {"cell": {"a": 10.139, "b": 5.908, "c": 10.448, "beta": 110.07}, "sites": [["Ba", "2a", 0, 0, 0], ["Ba", "2a", 0.1463, 0, 0.441], ["Ba", "2a", 0.4092, 0, 0.2364], ["Ba", "2a", 0.557, 0, 0.6808], ["Pa", "2a", 0.2785, 0, 0.8405], ["Ru", "2a", 0.6999, 0, 0.0847], ["Ru", "2a", 0.7778, 0, 0.3392], ["Ru", "2a", 0.8575, 0, 0.5966], ["O", "2a", 0.0559, 0, 0.7228], ["O", "2a", 0.5024, 0, 0.9586], ["O", "2a", 0.6612, 0, 0.4638], ["O", "2a", 0.8966, 0, 0.2163], ["O", "4b", 0.1592, 0.2656, 0.2114], ["O", "4b", 0.247, 0.2546, 0.9735], ["O", "4b", 0.3104, 0.2554, 0.708], ["O", "4b", 0.3973, 0.2706, 0.4692]], "relaxed_in": "r²SCAN", "starting_structure": "a guess, made by putting other elements into another crystal's structure, and relaxing or resizing it with learned potentials"}, "ground_state": {"method": "r²SCAN", "program": "dft", "energy_above_hull_meV_per_atom": 0, "band_gap_eV": 0.24, "band_gap_with_spin_orbit_eV": 0.22, "magnetic_order": "antiferromagnetic"}, "notes_on_the_results": {"notes": ["HSE06 can hold up moments and open a false gap in a compound of a 4d or 5d metal that is really a metal, as many ruthenates and molybdates are.", "HSE06 with spin–orbit coupling isn't set up here for magnets. The change that the coupling makes in r²SCAN would leave a gap of 1.64 eV, but what it does to this partly filled shell there needn't hold in HSE06.", "The remaining notes are on the crystal's structure and ground state.", "The crystal's relaxation began in space group R-3m with 20 atoms in the primitive cell, and didn't keep that symmetry.", "The ground state's band edges weren't searched for again with spin–orbit coupling, so its gap with that may be too wide."]}, "run_times": {"this_property": ["HSE06 single point with band energies, 2 runs (40 atoms, 12 k-points, bands at 5 k-points, spin-polarised): 18 to 25 min each on 32 vCPUs (Intel Xeon)."]}}